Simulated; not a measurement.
{"reaction": "Ag(OEt) → Ag + OEt", "what": "Loss of OEt from ethoxosilver as a radical, in the gas", "ligands": {"OEt": "ethoxo"}, "about": "Each species is calculated as one uncharged molecule in vacuum, in its lowest form found, whatever its form in a real solid, liquid or vapour. Molecules are chosen to fill series, and some have never been made.", "series": ["Loss of OEt from M(OEt) as a radical, in the gas", "Loss of X from AgX as a radical, in the gas"], "method": {"program": "The DFT code, in Gaussian basis sets, with all electrons and scalar relativity (X2C).", "structures": "Shapes, conformers and spins were searched with the learned potential OrbMol-v2. The lowest few of each spin were then relaxed in PBE0-D3(BJ), which also gave the harmonic vibrations. That used x2c-TZVPPall on C and H, and the energies' basis on other atoms.", "energies": "Single points on those structures, each with a search for lower electronic states, in x2c-TZVPPall (quadruple zeta from K on) with added diffuse functions, and with no counterpoise correction. Open shells are unrestricted, and so is a singlet where that lowers it. Each species has the spin that is lowest in ωB97M-V, which is the main method. ωB97M(2) is a double hybrid. Its second-order term can fail badly for a partly filled d shell, above all in the first row.", "CCSD(T)": "On restricted Hartree–Fock orbitals, in x2c-TZVPPall, plus MP2's change on going to x2c-QZVPPall with added diffuse functions. Hf to Hg instead have cc-pwCVTZ-PP and cc-pwCVQZ-PP, with core potentials. The valence is correlated, with any shells just under it, and the rest is frozen. It isn't extrapolated to a complete basis.", "thermal_terms": "An ideal gas at 1 bar, of rigid rotors with PBE0-D3(BJ)'s unscaled harmonic vibrations. The entropy of modes under about 100 cm⁻¹ is damped by Grimme's formula. Only one conformer counts, so entropies and free energies of floppy molecules are rough. All the methods share these terms, and the spin–orbit shift.", "charges_and_bond_orders": "Intrinsic charges and spin populations come from the DFT code's own form of intrinsic atomic orbitals, and bond orders are Wiberg–Mayer indices in similar orbitals.", "spin_orbit_coupling": "Its shift is that of self-consistent two-component PBE0, in a triple-zeta basis with spin–orbit core potentials on heavy atoms. A light degenerate radical has its first-order lowering instead, and a free F, Cl or Br atom has its hydride's shift plus that lowering (an atom's from the DFT code's built-in PBE atom)."}, "check_against_measurements": "This reaction counts as unchecked, as the check had too few cases like it. On 30 measured transition metals' bond enthalpies (nearly all to F, Cl or methyl, and none of them to Zr or Hf), ωB97M-V is off by a mean of 18 kJ/mol (4.8%), and passes the marks that were set beforehand.", "check_of_the_search": "Of 139 random reactions that were searched again, with 2.5 times the effort and other random starts, 0 of 263 species and 2 of 32 saddles came out over 4 kJ/mol lower. The largest fall in a barrier was 41 kJ/mol (13%). The reaction enthalpies moved by a mean of 0.1 kJ/mol (0.04%). That leaves out 1 whose repeat hadn't ended.", "products_less_reactants": {"enthalpy_at_298_K_kJ_per_mol": {"ωB97M-V": 182.3, "PBE0-D3(BJ)": 157.9, "r²SCAN-D4": 170.2, "ωB97M(2)": 181.8, "CCSD(T)": 185.5}, "agreement": "The 5 values agree on its sign. They span 28 kJ/mol, or 15% of ωB97M-V's.", "its_parts_kJ_per_mol": {"ωB97M-V electronic energy": 188.9, "spin–orbit shift": 0.4, "PBE0-D3(BJ) zero-point energy": -10.6, "heating to 298 K": 3.6}, "PBE0-D3(BJ)_entropy_at_298_K_J_per_mol_K": 124, "ωB97M-V_Gibbs_energy_at_1_bar_kJ_per_mol": {"298 K": 145, "500 K": 119, "700 K": 93}, "D3(BJ)_dispersion's_part_of_PBE0's_value_kJ_per_mol": 6.6}, "the_broken_bond_in_PBE0-D3(BJ)": {"ligand": "OEt", "distances_Å": {"Ag–O": 2.028}, "bond_order": 0.65, "relaxed_force_constant_N_per_m": 192, "ligand's_intrinsic_charge_e": -0.59, "ligand's_Bader_charge_e": -0.55, "electronic_energy_to_part_the_unrelaxed_fragments_kJ_per_mol": 168, "their_relaxation_afterwards_kJ_per_mol": {"the rest": 0, "the ligand": -4}}, "ceilings_on_the_rate": {"method": "A rough ceiling, as no path was searched: the equilibrium constant, times the rate at which the two products would rejoin if every collision of hard spheres 5 Å across did so, and at most kT/h. A barrier to rejoining, a change of spin or the need to line up makes the real rate lower, perhaps by powers of ten. It's the forward rate alone, in the high-pressure limit, so a small molecule at a reactor's pressure can be far slower, and a surface far faster. The rates aren't checked against measurements, and an error of 10 kJ/mol changes one 8-fold at 300 °C. The methods share their entropies, whose error can be tenfold too, and isn't in the spread.", "200 °C": {"log10_of_the_rate_per_s": {"ωB97M-V": -3.7, "PBE0-D3(BJ)": -1.0, "r²SCAN-D4": -2.4, "ωB97M(2)": -3.7, "CCSD(T)": -4.1}, "spread_across_methods_in_powers_of_ten": 3.0, "in_ωB97M-V": {"set_by": "the products' parting", "ΔH_kJ_per_mol": 183, "log10_of_the_prefactor_of_exp(−ΔH/RT)_per_s": 16.5}}, "300 °C": {"log10_of_the_rate_per_s": {"ωB97M-V": -0.2, "PBE0-D3(BJ)": 2.0, "r²SCAN-D4": 0.9, "ωB97M(2)": -0.2, "CCSD(T)": -0.5}, "spread_across_methods_in_powers_of_ten": 2.5, "in_ωB97M-V": {"set_by": "the products' parting", "ΔH_kJ_per_mol": 183, "log10_of_the_prefactor_of_exp(−ΔH/RT)_per_s": 16.5}}, "400 °C": {"log10_of_the_rate_per_s": {"ωB97M-V": 2.3, "PBE0-D3(BJ)": 4.1, "r²SCAN-D4": 3.2, "ωB97M(2)": 2.3, "CCSD(T)": 2.0}, "spread_across_methods_in_powers_of_ten": 2.1, "in_ωB97M-V": {"set_by": "the products' parting", "ΔH_kJ_per_mol": 183, "log10_of_the_prefactor_of_exp(−ΔH/RT)_per_s": 16.5}}}, "species": [{"species": "Ag(OEt)", "name": "ethoxosilver", "formula": "C2H5AgO", "spin": "singlet", "spins_tried": ["singlet", "triplet"], "starts_relaxed": {"by the learned potential": 30, "by DFT, until clearly higher": 3}, "in_PBE0-D3(BJ)": {"bonds_to_the_centre": [{"ligand": "OEt", "count": 1, "distances_Å": {"Ag–O": 2.028}, "bond_order": 0.65, "relaxed_force_constant_N_per_m": 192, "ligand's_intrinsic_charge_e": -0.59}], "centre's_charge_e": {"intrinsic": 0.59, "Bader": 0.55}, "dipole_moment_D": 3.96, "highest_filled_level_eV": -6.21, "orbital_gap_eV": 3.5, "zero_point_energy_kJ_per_mol": 179.8, "entropy_at_298_K_J_per_mol_K": 328, "strongest_harmonic_infrared_bands_[cm⁻¹,km/mol]": [[1140, 35], [1164, 75], [1383, 35], [2933, 130], [3080, 58]], "atoms_Å": "Ag 0.000 0.000 0.000; C -0.163 -3.086 0.965; C 0.218 -2.100 2.055; O 0.827 -0.944 1.593; H -0.914 -2.639 0.301; H 0.711 -3.346 0.363; H -0.589 -4.004 1.379; H -0.675 -1.881 2.664; H 0.936 -2.596 2.729"}}, {"species": "Ag", "name": "silver atom", "formula": "Ag", "spin": "doublet", "⟨S²⟩_in_ωB97M-V": 0.75, "in_PBE0-D3(BJ)": {"centre's_intrinsic_spin_population": 1.0, "dipole_moment_D": 0.0, "highest_filled_level_eV": -5.29, "orbital_gap_eV": 2.48, "zero_point_energy_kJ_per_mol": 0.0, "entropy_at_298_K_J_per_mol_K": 173, "atoms_Å": "Ag 0.000 0.000 0.000"}}, {"species": "OEt", "name": "ethoxyl radical", "formula": "C2H5O", "smiles": "CC[O]", "spin": "doublet", "⟨S²⟩_in_ωB97M-V": 0.754}], "run_times": ["search over shapes, conformers and spins, with the learned potential OrbMol-v2, 2 runs (8 to 9 atoms): 20 to 22 s each on 4 vCPUs (AMD EPYC).", "PBE0-D3(BJ) relaxations and vibrations, in the DFT code, 3 runs (1 to 9 atoms): 11 to 178 s each on 4 vCPUs (AMD EPYC).", "single points in four functionals, with PBE0's charges and bond orders, in the DFT code, 3 runs (1 to 9 atoms): 19 to 182 s each on 4 vCPUs (AMD EPYC).", "PBE0 single points without and with spin–orbit coupling, in the DFT code, 3 runs (1 to 9 atoms): 4 to 19 s each on 4 vCPUs (AMD EPYC).", "CCSD(T) in a triple-zeta basis, and MP2 in a quadruple-zeta one, in the DFT code, 2 runs (8 to 9 atoms): 27 to 34 s each on 8 vCPUs (AMD EPYC).", "CCSD(T) in a triple-zeta basis, and MP2 in a quadruple-zeta one, in the DFT code (1 atoms): 6 s on 4 vCPUs (AMD EPYC).", "PBE0-D3(BJ) single points of the two unrelaxed fragments, in the DFT code (8 atoms): 4 s on 4 vCPUs (AMD EPYC)."]}